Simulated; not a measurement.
{"formula": "MnCr2WO8", "space_group": "Cmmm", "property": "effective masses", "method": {"name": "r²SCAN+U without spin–orbit coupling or phonons, as the bare bands' conductivity masses, averaged over each edge's carriers at 300 K", "program": "Our DFT code and BoltzTraP2 26.3.1"}, "notes": ["A carrier's mass is the harmonic mean over directions.", "The distance to the next band is the least at one k-point, among the states within 0.1 eV of the edge.", "The masses are averaged over magnetic domains.", "The moments are held in their order, which a real crystal may have lost at 300 K. Another order, even of nearly the same energy, can halve or double a heavy mass.", "These masses can depend strongly on the U, and with the same U two codes differed by a quarter in one of our tests. Real carriers in such a crystal may hop as small polarons, which are left out.", "The remaining notes are on the crystal's structure and ground state.", "In our tests on oxides, the gap in r²SCAN with a U missed measured ones by 0.5 eV on average, and was about as often too wide as too narrow.", "r²SCAN+U can choose the wrong magnetic order, or give one to a crystal that really has none."], "caution": "Some of these results are doubtful; see the notes after them.", "structure": {"cell": {"a": 6.347, "b": 6.492, "c": 5.895}, "sites": [["Mn", "2a", 0, 0, 0], ["Cr", "4l", 0, 0.5, 0.241], ["W", "2d", 0, 0, 0.5], ["O", "4g", 0.2954, 0, 0], ["O", "4h", 0.3004, 0, 0.5], ["O", "8n", 0, 0.192, 0.2526]], "relaxed_in": "r²SCAN+U (U = 1.7 eV on Mn, 1 eV on Cr and 3 eV on W)", "starting_structure": "a calculated one from the Alexandria database"}, "values": {"electron_mass_mₑ": 1.5, "electron_masses_by_direction_mₑ": {"along c": 0.74, "along b": 2.1, "along a": 5.0}, "electron_density_of_states_mass_mₑ": 1.7, "effective_density_of_conduction_states_at_300_K_per_cm3": 5.6e+19, "distance_to_the_next_conduction_band_of_its_spin_eV": 0.15, "hole_mass_mₑ": 4.3, "hole_masses_by_direction_mₑ": {"along a": 2.9, "along c": 5.1, "along b": 6.5}, "hole_density_of_states_mass_mₑ": 6.3, "effective_density_of_valence_states_at_300_K_per_cm3": 3.9e+20, "distance_to_the_next_valence_band_of_its_spin_eV": 0.15}, "ground_state": {"method": "r²SCAN+U", "program": "our DFT code", "energy_above_hull_meV_per_atom": 41, "magnetic_order": "antiferromagnetic"}, "repeats": [{"of": "a calculation of effective masses", "report": ["Carrier masses, on the structure that our DFT code relaxed, by BoltzTraP2 on VASP's bands in r²SCAN+U without spin–orbit coupling, whose gap is 0.77 eV. They are averaged over the carriers in all of a band edge's valleys at 300 K, with one relaxation time, and over magnetic domains.", "Electrons: 0.68 mₑ along c, 1.98 along b and 4.74 along a, with a harmonic mean of 1.37. Their density-of-states mass, with all bands and valleys, is 1.62 mₑ. At the edge's own wavevector, the next band of its spin lies 0.32 eV higher. Among the states within 0.1 eV of the edge, that vertical distance falls to about 0.19 eV.", "Holes: 3.02 mₑ along a, 5.32 along c and 6.48 along b, with a harmonic mean of 4.45. Their density-of-states mass, with all bands and valleys, is 6.36 mₑ. At the edge's own wavevector, the next band of its spin lies 0.42 eV lower. Among the states within 0.1 eV of the edge, that vertical distance falls to about 0.16 eV.", "The magnetic cell is twice as large as the crystal's primitive cell. That folds the bands, so the next band can be the same one, brought from another wavevector.", "Each run chooses its own uniform k-mesh, which here has 216 points, so part of any difference from another run may be the mesh's.", "These masses can depend strongly on the U, and with the same U two codes differed by a quarter in one of our tests. Real carriers in such a crystal may hop as small polarons, which are left out."], "run_times": {"this_calculation": ["Our DFT code, r²SCAN+U single point, 2 runs (24 atoms, spin-polarised): 20 s (160 k-points) and 28 s (36 k-points) on 16 vCPUs.", "BoltzTraP2, band interpolation and Boltzmann transport (24 atoms, 10 bands, 635 irreducible k-points): 9 s on 4 vCPUs (AMD EPYC)."]}}], "notes_on_the_results": {"notes": ["The gap of these bands, 0.77 eV, is well under HSE06's, 1.69, but HSE06 can overstate the gaps of such compounds, so either may be the nearer.", "The magnetic cell is twice as large as the crystal's primitive cell. That folds the bands, so the next band can be the same one, brought from another wavevector."], "on_the_method": {"known_error": "We have no test on magnets or on bands as narrow as its holes', whose masses depend strongly on the functional and the U, and whose real carriers often hop as small polarons."}}, "run_times": {"this_property": ["Our DFT code, r²SCAN+U single point with band energies, 6 runs (24 atoms, 144 k-points, spin-polarised): from 15 s (bands at 1 k-point) to 3.9 min (bands at 320 k-points) on 16 vCPUs, summing to 12 min.", "BoltzTraP2, band interpolation and Boltzmann transport (24 atoms, 10 bands, 639 irreducible k-points): 13 s on 4 vCPUs (AMD EPYC).", "Together these used 3.1 vCPU-hours."]}}